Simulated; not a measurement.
{"material": "amorphous Al₅₅Si₂₆P₁₉ oxide", "nominal_atomic_percent": {"Al": 19.5, "O": 64.54, "P": 6.74, "Si": 9.22}, "how_its_cells_were_made": "The learned potential PET-MAD-S 1.6 cooled 6 melts of about 99 atoms (starting temperature 3300 to 4300 K) at 74 to 94 K/ps, with its pressure corrected to DFT's, to 45% of their starting temperature, and then to 300 K in a few ps. VASP, in r²SCAN+rVV10 without spin, then relaxed each glass's atoms and volume at 0 K. Springs kept the hot anions from pairing. So fast a quench leaves more disorder than a real glass has, and the composition may really crystallise or unmix.", "cell": "Number 4 of 6. One cell's values scatter about the glass's.", "atoms_in_the_cell": {"Al": 19, "O": 64, "P": 7, "Si": 9}, "structure": {"method": "A learned potential's quench, last relaxed in r²SCAN+rVV10 by our DFT code.", "cubic_cell_side_angstrom": 10.877, "positions_angstrom": {"Al": [[5.36, 10.73, 7.12], [0.2, 7.8, 3.64], [5.01, 2.47, 1.59], [8.34, 10.69, 10.6], [6.02, 5.37, 3.29], [2.21, 7.76, 10.73], [9.06, 5.41, 10.47], [7.61, 3.21, 3.11], [4.97, 4.34, 5.94], [8.8, 0.37, 2.35], [5.66, 10.73, 1.69], [2.47, 8.23, 4.89], [7.78, 2.99, 6.32], [1.9, 5.25, 4.63], [0.18, 9.54, 8.72], [5.53, 1.76, 4.54], [0.66, 1.67, 3.76], [10.58, 10.15, 4.79], [2.86, 2.73, 8.93]], "O": [[7.47, 7.7, 7.49], [7.2, 7.84, 4.79], [7.28, 10.78, 1.09], [10.25, 0.33, 8.63], [7.14, 3.23, 9.09], [10.43, 0.33, 3.4], [5.93, 3.71, 2.6], [8.06, 9.38, 9.54], [4.17, 2.96, 5.02], [7.91, 5.12, 2.94], [7.89, 10.15, 3.44], [8.55, 2.08, 2.32], [4.51, 3.21, 9.17], [2.0, 1.32, 4.86], [10.53, 4.76, 9.79], [8.22, 3.99, 0.22], [0.31, 8.56, 2.08], [9.1, 4.1, 6.26], [3.51, 3.4, 1.38], [1.71, 9.77, 7.99], [2.89, 2.19, 7.27], [10.51, 2.83, 4.5], [1.52, 2.18, 2.33], [2.03, 4.51, 3.05], [1.17, 9.28, 4.66], [0.99, 4.53, 5.9], [8.22, 7.58, 2.51], [6.56, 9.85, 6.27], [8.4, 6.71, 9.64], [10.18, 0.08, 6.22], [9.54, 5.97, 1.18], [5.47, 1.19, 2.91], [1.44, 6.2, 10.81], [2.81, 7.51, 6.5], [9.79, 10.51, 0.88], [10.08, 6.26, 3.56], [2.99, 7.72, 9.19], [5.19, 7.47, 6.16], [8.47, 1.56, 10.29], [1.68, 10.71, 1.15], [5.81, 1.04, 8.28], [1.12, 3.94, 0.75], [6.28, 2.39, 0.36], [2.34, 1.57, 10.1], [0.7, 8.95, 10.44], [3.79, 8.4, 3.76], [5.1, 6.64, 2.53], [3.3, 9.95, 10.15], [9.98, 8.33, 8.16], [3.17, 7.78, 1.37], [5.25, 9.06, 1.92], [4.26, 0.78, 0.91], [1.56, 6.88, 4.21], [2.0, 4.23, 9.28], [7.16, 2.44, 4.72], [6.16, 5.06, 4.95], [9.67, 8.65, 4.45], [4.31, 9.57, 7.73], [3.62, 5.62, 5.16], [4.39, 5.45, 7.36], [4.57, 0.73, 5.71], [10.85, 2.33, 7.13], [6.08, 3.27, 6.92], [8.47, 1.59, 7.2]], "P": [[4.3, 7.96, 2.38], [2.09, 3.51, 1.91], [9.92, 1.09, 7.34], [8.98, 6.21, 2.54], [1.08, 4.83, 10.3], [7.56, 2.75, 10.52], [3.99, 6.57, 6.42]], "Si": [[8.17, 8.64, 3.81], [2.86, 0.37, 0.13], [3.08, 9.24, 8.67], [5.76, 2.63, 8.43], [8.49, 8.04, 8.73], [0.38, 9.73, 1.01], [6.64, 8.26, 6.26], [10.59, 3.55, 5.93], [3.21, 1.77, 5.78]]}}, "density": {"method": "The volume that VASP's r²SCAN+rVV10 gave after the learned potential's quench.", "known_error": "It was 4% from the measured density (root mean square) in 45 oxide glasses and dense films.", "g_per_cm3": 2.59}, "thermal_conductivity": {"method": "Calculated by the harmonic theory of Allen and Feldman, in r²SCAN+rVV10 without spin, by our plane-wave PAW DFT code. That relaxed the cell's atoms again at its volume, to 0.003 eV/Å, and found its force constants by perturbation theory, at 500 eV and Γ. They were interpolated to 4×4×4 wavevectors, with the long-ranged forces of the Born charges. A mode's diffusivity sums its couplings to the others by the heat flux, and we gave that sum's delta function a Gaussian's standard deviation of 1.5 meV, which is four spacings of the lower half of the modes. The modes have Bose–Einstein statistics, and the structure is frozen at every temperature. Anharmonicity, the long free paths of sound waves, any electrons' heat and a film's interfaces are left out.", "known_error": "It usually reads low, and it failed its check on films. For about 55 bulk oxide glasses at room temperature, it gave a median 0.8 of the measured value, and 0.65 to 1.1 for eight in ten. About a quarter of those were measured as diffusivities, which we multiplied by our own heat capacities. For 19 oxide and nitride films the median was 0.8 too, but that range was 0.5 to 1.6, and it predicted the changes between one laboratory's films no better than assuming none. In–Zn and In–Ga–Zn oxides read 0.45 to 0.75, and no oxide of Hf or Zr could be checked. Other temperatures are nearly unchecked, and the cold values can be much lower still, as Si₃N₄'s was at 100 K.", "at_300_k_w_per_m_k": 0.923, "along_x_y_and_z_at_300_k_w_per_m_k": [0.943, 0.986, 0.84], "by_temperature_w_per_m_k": {"100 K": 0.439, "150 K": 0.623, "200 K": 0.755, "250 K": 0.851, "300 K": 0.923, "400 K": 1.02, "500 K": 1.08, "600 K": 1.12}}, "dielectric_response": {"method": "Perturbation theory in r²SCAN+rVV10 by our DFT code, on a shifted 2×2×2 mesh, with the ions' part from the harmonic modes at Γ. One soft mode can dominate that part in a cell.", "known_error": "These weren't themselves checked against measurements. In 356 oxide cells both constants were a median 2% above those of a method in VASP, whose static constant erred by about 25% against measured oxides. That one was 1.6 to 1.8 times too high for five of nine films with much La or Zr, and only 0.4 to 0.6 of the four highest measured constants, those of Nb₂O₅, SrTa₂O₆, LaLuO₃ and a bismuth borate.", "electronic_dielectric_constant": 2.39, "static_dielectric_constant": 5.44, "mean_born_charges_e": {"Al": 2.76, "O": -1.65, "P": 3.59, "Si": 3.13}}, "run_times": ["r²SCAN+rVV10 relaxation, perturbation theory with a field and Allen–Feldman sums in our DFT code (99 atoms): 323 s on 16 vCPUs (AMD EPYC)."]}